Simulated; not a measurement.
{"formula": "MnRhZn6", "space_group": "P-6m2", "property": "optical response and colour of a metal", "method": {"name": "r²SCAN", "program": "dft", "known_error": "In our tests on 21 metals, its reflectance near 633 nm missed the measured one by 4 percentage points in the median, but by 19 to 28 in copper, TiN and AuAl₂, and in an earlier test by 38 in VN."}, "notes": ["The spectrum is that of independent particles, without local fields or spin–orbit coupling. The free electrons' damping isn't calculated, but taken as 0.1 eV. The transitions between bands are smeared by 0.1 eV, and their lifetimes, which would smooth peaks and dips, are left out.", "A reflectance is a flat surface's at normal incidence, and the colour is that of its mirror reflection in daylight. They and ε are means over polarisations. The film is free-standing and has that mean ε, and the sunlight is AM1.5G. The sphere is far smaller than the wavelength, and a value for a range is a mean over photon energy. The dip is the lowest clear local minimum from 390 to 750 nm, and its place is only rough.", "These are the figures of the magnetic order that is given, and can change much with that order. The plasma energy and colour can be far off if the moments are false.", "The lowest plasmon is taken as the first energy at which ε₁ rises through zero with an ε₂ under 2, or under 5 if that zero is sharp. The strongest peak of energy loss can lie far higher. Over 8 eV ε₁ often grazes zero, so the plasmon can be many eV wide, and another zero could have counted. Its energy hasn't been tested against measurement.", "The remaining notes are on the crystal's structure and ground state.", "r²SCAN can give a metal moments that are too large, or that the real one lacks, and can choose the wrong order."], "structure": {"cell": {"a": 5.395, "c": 4.331}, "sites": [["Mn", "1a", 0, 0, 0], ["Rh", "1d", "1/3", "2/3", 0.5], ["Zn", "3j", 0.5004, 0.4996, 0], ["Zn", "3k", 0.8345, 0.1655, 0.5]], "relaxed_in": "r²SCAN", "starting_structure": "a calculated one from the Alexandria database"}, "values": {"unscreened_plasma_energy_of_free_electrons_eV": 4.86, "least_unscreened_plasma_energy_over_polarisations_eV": 4.39, "polarisation_of_plasmon_and_onset": "along c", "lowest_plasmon_eV": 14.01, "interband_onset_eV": null, "reflectance_percent": {"450 nm": 51, "550 nm": 49, "633 nm": 51, "650 nm": 51}, "permittivity_at_633_nm": {"ε1": 0.49, "ε2": 16}, "dip_in_reflectance": {"wavelength_nm": 510, "reflectance_percent": 43}, "interband_ε2": {"0.5 eV": 57, "0.75 eV": 41, "1 eV": 37, "1.25 eV": 29, "1.5 eV": 22, "2 eV": 17, "3 eV": 20, "5 eV": 9.6}, "colour_CIELAB": {"L*": 75, "a*": 6, "b*": -1, "C*": 7}, "sunlight_absorbed_by_an_opaque_piece_percent": 40, "daylight_through_a_10_nm_film_percent": 29, "width_of_hyperbolic_range_eV": 0.0, "absorption_of_a_small_sphere_in_water_um2_per_um3": {"400 to 700 nm": 14, "700 to 1350 nm": 5.5}, "mean_interband_ε2_from_800_to_2500_nm": 36}, "ground_state": {"method": "r²SCAN", "program": "dft", "energy_above_hull_meV_per_atom": 27, "magnetic_order": "ferromagnetic"}, "notes_on_the_results": {"notes": ["The free electrons' plasma energy is 4.86 eV (4.4 across c and 5.7 along c). The plasmon is given for light polarised along c, where the crystal conducts best. That polarisation's ε₁ first rises through zero at 2.26 eV, but with an ε₂ of 13 that is too damped to count as a plasmon. The lowest zero that is sharp, or has little loss, is the plasmon at 14.01 eV.", "Up to 8 eV, the mean ε₂ of the transitions between bands has a local peak of 21 at 2.9 eV. For light polarised along c, the ε₂ of the transitions between bands is already over 1 at 0.3 eV, the lowest energy that is looked at, so no onset is given. A clear window, in which it stays under 1 just above the plasmon, is looked for only where the plasmon lies under 5 eV.", "At 633 nm, by axis, ε is 2.6 + 18i across c and −3.7 + 13i along c. Depending on the polarisation, it reflects 49% across c and 53% along c, a contrast of 4 points.", "Between 0.5 and 5 eV, a small sphere of it in water absorbs with its most prominent peak at 2.32 eV, where its cross-section for each volume is 18 μm² per μm³ and ε is −0.15 + 13i for the polarisation that absorbs most. By 5 eV that cross-section has risen further, to 54. The sphere's plasmon needs ε₁ near −3.5 and a small ε₂.", "From 1.84 eV to 2.07 eV, ε₁ is negative for one polarisation and positive for another, and that is the widest of several such stretches. But to count as hyperbolic it has to be larger in size than ε₂ in both, and no such range is 0.05 eV wide. Within that stretch it comes nearest at 1.96 eV, where ε is 2.6 + 18i across c and −3.6 + 13i along c."]}, "run_times": {"this_property": ["r²SCAN single point with independent-particle optics (8 atoms, 972 k-points, 101 bands, k·p interpolation between the k-points, spin-polarised): 3.7 min on 4 vCPUs (Intel Xeon)."]}}